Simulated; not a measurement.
{"step": "Si–H + NH₃ → Si–NH₂ + H₂", "site": "a dangling bond on Si, backed by three Si (a centre of the Pb family)", "place": "1.2 Å into the Si from interface 2, Si(001) under SiO₂", "stack": "SiO₂ on Si(001) (model 2)", "series": ["a molecule that takes the H off one passivated site (at H136, a dangling bond on Si, backed by three Si (a centre of the Pb family)) in a stack of SiO₂ on Si(001) (model 2), by the molecule", "the step X–H + NH₃ → X–NH₂ + H₂ (X is the site's own atom), at the dangling bonds in a stack of SiO₂ on Si(001) (model 2)"], "model": "The clean cell has 257 atoms and is 12.2 × 12.2 Å in the plane. It repeats 18 Å of Si and 12 Å of amorphous SiO₂, with no vacuum. In the plane the Si has r²SCAN's lattice constant (a = 5.444 Å). The film is one small, fully bonded network of about 2.2 g/cm³, which stands in for the glass. The channel's atoms with one, two and three bonds to O number 5, 4 and 3 at interface 1, and 3, 4 and 5 at interface 2. The cell is one of 48 networks that were annealed by switching bonds under a model of springs, with six H atoms on chosen sorts of site. The learned potential PET-MAD relaxed the lowest, and r²SCAN chose among eight for a low energy, a clean gap, a small field in the channel and a usual density. The cell was aged until 47 anneals and pushes with PET-MAD proposed nothing that r²SCAN put 0.01 eV lower. r²SCAN then relaxed its atoms and its period. A real interface has many local structures, and this is only one.", "method": "Plane-wave PAW DFT in our DFT code, with waves that fade out about a cutoff of 510 eV and end at 561, the one k-point (¼, ¼, ¼) and 0.01 eV of Gaussian smearing. A model of springs sketched routes for this step, with its possible partners and the sides from which they meet. PET-MAD and another learned potential followed those, and proposed 3 routes. The meta-GGA r²SCAN took a single point at each one's top, and relaxed the ends of each, with all atoms free in a fixed lattice. It ran a climbing-image nudged elastic band of five inner images on 2 of them, and the one with about the lowest top is given, with a preference for the named bonds and for low ends. The screened hybrid HSE06 then relaxed that route's ends and band again. The values in the double range-separated hybrid HISS are single points on HSE06's structures. The values in r²SCAN+rVV10 and the GGA RPBE are single points on r²SCAN's structures. The periodic images of each stage's fitted dipole are removed by this study's own model of layered dielectrics. Every functional's start, top and end were solved with a search for lower electronic states. This is one step at one site of one model, and another mechanism can be lower. The energies have no vibrations, tunnelling or temperature.", "known_errors": "Against 10 measured activation energies of H₂'s reaction with dangling bonds and of the H's loss, with zero-point terms, HSE06 was 0.35 eV off on average (16% of their size). That missed our marks, but beat predicting no change between like cases. The others' mean misses were: HISS 0.36 eV (17%), r²SCAN 0.39 eV (18%). At the Si and Ge of a channel, its barriers counted from H₂ in the gas were on average 0.33 eV too low (21%), and its energies to free an H atom 0.48 eV too high (18%). Some of the measured barriers count from H₂ dissolved in the oxide, which could move that first error by 0.1 eV (6%) either way. Those are all in Si, SiGe, SiC or SiO₂, and no other material's, passivant's or step's energy was checked. In 162 cases drawn at random, a wider search from another seed found a top over 0.1 eV lower in r²SCAN for 11, by up to 1.05 eV (65% of its barrier). In 124 cases, VASP's r²SCAN barrier on the same structures differed by 0.01 eV on average (0.9%).", "notes": ["In HSE06 and r²SCAN the step between the relaxed ends differs from its name, as Si135–N259 also breaks.", "In r²SCAN another route's end, with the products placed otherwise, lies 0.33 eV under this one's, so the barrier from there is that much higher."], "conventions": "The reaction energy is the end's less the start's. Each is this route's own local minimum, with the reactants or the products side by side, and their lowest form can lie well under it. Atoms keep their numbers in the clean stack, but for added ones and the site's own H, which follow those, and z runs across the layers. Each near atom is given in one periodic image, so a bond may cross the cell's edge. An IAO charge is an atom's charge in our DFT code's intrinsic atomic orbitals.", "bonds_in_HSE06": {"broken": ["Si4–H258", "Si135–N259", "N259–H262"], "formed": ["Si4–N259", "H258–H262"]}, "barrier_eV": {"HSE06": 1.96, "HISS": 2.21, "r²SCAN": 1.99, "r²SCAN+rVV10": 1.99, "RPBE": 1.83}, "reverse_barrier_eV": {"HSE06": 0.62, "HISS": 0.78, "r²SCAN": 0.59, "r²SCAN+rVV10": 0.59, "RPBE": 0.56}, "reaction_energy_eV": {"HSE06": 1.35, "HISS": 1.43, "r²SCAN": 1.4, "r²SCAN+rVV10": 1.4, "RPBE": 1.28}, "eV over the neutral passivated site alone and NH₃ in the gas": {"start": {"HSE06": 0.22, "HISS": 0.17, "r²SCAN": -0.01, "r²SCAN+rVV10": -0.27, "RPBE": 0.74}, "top": {"HSE06": 2.19, "HISS": 2.38, "r²SCAN": 1.98, "r²SCAN+rVV10": 1.72, "RPBE": 2.57}, "end": {"HSE06": 1.57, "HISS": 1.6, "r²SCAN": 1.39, "r²SCAN+rVV10": 1.13, "RPBE": 2.01}}, "agreement_of_the_functionals": {"spread_of_the_barrier": "0.38 eV, or 19% of HSE06's barrier", "all_give_the_reaction_energy_one_sign": true}, "paths": {"HSE06": {"distance_along_it_angstrom": [0.0, 2.87, 3.32, 6.39, 8.72, 11.21, 13.36], "uncorrected_energy_eV": [0.0, 0.01, 0.03, 1.97, 1.62, 1.62, 1.34], "lengths_angstrom": {"Si4–H258": [1.5, 1.5, 1.5, 2.4, 4.12, 3.95, 4.45], "Si4–N259": [2.96, 2.94, 2.91, 1.92, 1.88, 1.86, 1.76], "Si135–N259": [1.99, 1.98, 1.99, 2.76, 2.89, 2.98, 3.01], "H258–H262": [3.77, 2.43, 2.42, 2.43, 3.15, 1.83, 0.76], "N259–H262": [1.02, 1.01, 1.01, 1.02, 1.03, 1.03, 2.97]}}, "r²SCAN": {"distance_along_it_angstrom": [0.0, 2.9, 5.76, 8.35, 10.61, 11.42, 13.5], "uncorrected_energy_eV": [0.0, 0.01, 1.36, 1.65, 1.69, 1.99, 1.39], "lengths_angstrom": {"Si4–H258": [1.5, 1.5, 1.65, 4.05, 3.95, 3.38, 4.47], "Si4–N259": [2.97, 2.93, 1.98, 1.89, 1.87, 1.81, 1.77], "Si135–N259": [2.0, 2.0, 2.72, 2.9, 2.96, 3.03, 3.0], "H258–H262": [3.76, 2.38, 2.38, 2.84, 1.89, 1.0, 0.76], "N259–H262": [1.02, 1.01, 1.02, 1.03, 1.03, 1.31, 3.01]}}}, "hydrogen's_vibrations_in_r²SCAN": {"moving_atoms_with_all_others_held": ["H258", "H262"], "harmonic_modes_per_cm": {"start": [674, 740, 1082, 1238, 2109, 3326], "top": ["951i", 789, 837, 1352, 1440, 1468], "end": [282, 480, 581, 635, 721, 3935]}, "zero_point_energy_to_add_eV": {"barrier": {"H": -0.203, "D": -0.144}, "reverse_barrier": {"H": -0.046, "D": -0.033}, "reaction_energy": {"H": -0.157, "D": -0.111}}}, "rates": {"about": "Estimates as (kT/h) exp(−barrier/kT), with any zero-point term above, and with no entropy or tunnelling. They are for atoms that already lie as at that end, so the supply of a reactant isn't in them. A barrier under 0.15 eV has none, nor has a path with no top between its ends, or an end that is held or that lies over a dip. The isotope ratio is from the harmonic partition functions of the modes above. An error of 0.1 eV is a factor of 18 at 125 °C, and of 6 at 400 °C.", "forward at 125 °C": {"log10_per_second": {"HSE06": -9.3, "HISS": -12.5, "r²SCAN": -9.7, "r²SCAN+rVV10": -9.7, "RPBE": -7.7}, "spread_in_decades": 4.8, "rate_over_that_with_D_for_every_moving_H": 6.0}, "forward at 400 °C": {"log10_per_second": {"HSE06": 0.0, "HISS": -1.9, "r²SCAN": -0.2, "r²SCAN+rVV10": -0.2, "RPBE": 1.0}, "spread_in_decades": 2.9, "rate_over_that_with_D_for_every_moving_H": 2.9}, "reverse at 125 °C": {"log10_per_second": {"HSE06": 5.7, "HISS": 3.6, "r²SCAN": 6.0, "r²SCAN+rVV10": 6.0, "RPBE": 6.4}, "spread_in_decades": 2.8, "rate_over_that_with_D_for_every_moving_H": 2.4}, "reverse at 400 °C": {"log10_per_second": {"HSE06": 8.8, "HISS": 7.7, "r²SCAN": 9.1, "r²SCAN+rVV10": 9.1, "RPBE": 9.3}, "spread_in_decades": 1.6, "rate_over_that_with_D_for_every_moving_H": 2.1}}, "electrons_in_HSE06": {"gap of Si, eV": 1.13, "start": {"iao_charges": {"H258": -0.13, "N259": -0.73, "H260": 0.32, "H261": 0.32, "H262": 0.33, "Si4": -0.01}}, "top": {"iao_charges": {"H258": -0.24, "N259": -0.67, "H260": 0.32, "H261": 0.34, "H262": 0.35, "Si4": 0.23}, "localised orbitals over the valence edge of Si": [{"eV": 0.21, "spin": "both", "filling": 1.0, "largest_shares": {"H258": 0.13, "Si24": 0.11, "Si8": 0.09, "Si13": 0.08}}]}, "end": {"iao_charges": {"H258": 0.01, "N259": -0.91, "H260": 0.3, "H261": 0.31, "H262": 0.02, "Si4": 0.33}}}, "ends_in_HSE06": {"start": [{"atom": "H258", "bonds_angstrom": {"Si4": 1.498}}, {"atom": "N259", "bonds_angstrom": {"H260": 1.011, "H261": 1.014, "H262": 1.018, "Si135": 1.988}, "bond_angles_degrees": [105.5, 107.3, 108.1, 110.3, 111.9, 113.5]}, {"atom": "H260", "bonds_angstrom": {"N259": 1.011}}, {"atom": "H261", "bonds_angstrom": {"N259": 1.014}}, {"atom": "H262", "bonds_angstrom": {"N259": 1.018}}, {"atom": "Si4", "bonds_angstrom": {"H258": 1.498, "Si135": 2.295, "Si17": 2.305, "Si15": 2.311}, "bond_angles_degrees": [100.1, 101.8, 104.6, 107.8, 119.8, 120.5]}], "end": [{"atom": "H258", "bonds_angstrom": {"H262": 0.764}}, {"atom": "N259", "bonds_angstrom": {"H261": 1.013, "H260": 1.015, "Si4": 1.762}, "bond_angles_degrees": [105.9, 109.4, 112.0]}, {"atom": "H260", "bonds_angstrom": {"N259": 1.015}}, {"atom": "H261", "bonds_angstrom": {"N259": 1.013}}, {"atom": "H262", "bonds_angstrom": {"H258": 0.764}}, {"atom": "Si4", "bonds_angstrom": {"N259": 1.762, "Si135": 2.252, "Si15": 2.308, "Si17": 2.332}, "bond_angles_degrees": [96.2, 101.1, 105.2, 112.8, 117.4, 122.4]}]}, "near_atoms_in_HSE06_angstrom": {"start": {"H262": [0.39, 1.13, -2.3], "N259": [0.53, 1.05, -1.29], "H260": [0.12, 0.18, -0.99], "H261": [-0.01, 1.8, -0.88], "O181": [-1.09, -1.28, 1.19], "O199": [-2.12, 0.25, -0.65], "H258": [0.47, 0.7, 1.45], "Si4": [1.87, 1.2, 1.34], "Si8": [-2.26, -0.16, 0.94], "O242": [2.56, -0.3, -1.66], "O257": [1.24, -2.61, -1.5], "Si135": [2.47, 1.15, -0.87], "O228": [-1.24, -0.77, -2.98], "Si124": [-2.51, -0.19, -2.16], "Si12": [-0.6, -2.14, 2.5], "Si13": [-1.99, 1.8, 2.36], "O142": [-0.57, 1.94, -3.76], "Si17": [3.07, -0.51, 2.31], "O188": [2.47, 2.46, -1.84], "H143": [-0.54, 1.35, -4.52], "Si23": [1.24, -1.21, 3.68], "O208": [-1.72, 3.16, -1.77], "O205": [-0.31, 4.28, -0.01], "Si15": [1.66, 3.22, 2.45], "Si160": [-2.0, 2.47, -3.19], "Si24": [-0.15, 2.47, 3.73], "O195": [4.13, 1.26, -0.44], "Si149": [-1.83, 4.28, -0.6], "Si33": [0.57, 0.63, 5.03], "Si21": [-2.47, -2.49, 3.89], "Si30": [-3.64, 1.28, 3.94], "Si32": [-3.06, -0.6, 5.19], "Si43": [-1.21, 0.03, 6.47]}, "top, those over 0.1 Å from the start": {"H262": [0.0, 0.0, 0.0], "N259": [0.27, 0.98, -0.01], "H260": [-0.54, 1.5, 0.31], "H261": [0.41, 1.26, -0.98], "O181": [-1.19, -1.32, 1.14], "O199": [-2.2, 0.15, -0.7], "H258": [-0.33, 0.79, 2.28], "Si4": [1.75, 1.27, 1.19], "Si8": [-2.42, -0.23, 0.9], "O242": [2.47, -0.15, -1.51], "O257": [1.18, -2.5, -1.58], "Si135": [2.93, 1.23, -0.74], "O228": [-1.15, -0.84, -2.98], "Si124": [-2.47, -0.3, -2.22], "Si13": [-1.83, 1.63, 2.41], "O142": [-0.39, 1.95, -3.0], "Si17": [2.9, -0.51, 2.23], "O188": [2.5, 2.43, -1.74], "H143": [-0.07, 1.38, -3.7], "Si23": [1.12, -1.19, 3.66], "O208": [-2.19, 3.2, -1.65], "O205": [-0.31, 4.2, -0.15], "Si15": [1.53, 3.22, 2.45], "Si160": [-1.96, 2.41, -3.02], "Si24": [-0.21, 2.58, 3.87], "O195": [4.5, 1.31, -0.44], "Si149": [-1.91, 4.29, -0.5]}, "end, those over 0.1 Å from the start": {"H262": [-0.95, 0.02, 3.29], "N259": [0.25, 0.84, 0.7], "H260": [-0.12, 1.58, 0.11], "H261": [0.25, 0.01, 0.13], "O181": [-1.23, -1.4, 1.21], "H258": [-1.59, -0.29, 3.56], "Si4": [1.87, 1.27, 1.24], "O242": [2.41, -0.15, -1.55], "Si135": [2.81, 1.25, -0.81], "O228": [-1.09, -0.9, -2.97], "Si124": [-2.35, -0.26, -2.19], "Si12": [-0.68, -2.2, 2.52], "O142": [-0.33, 1.91, -3.15], "Si17": [2.98, -0.5, 2.27], "O188": [2.3, 2.45, -1.78], "H143": [0.43, 2.29, -2.69], "O208": [-2.13, 3.23, -1.68], "O205": [-0.33, 4.2, -0.1], "Si160": [-1.85, 2.43, -3.04], "O195": [4.4, 1.41, -0.61], "Si149": [-1.91, 4.33, -0.53]}}, "other_routes_in_r²SCAN": ["Its top lies 0.08 eV over the given one's, and in it Si135–N259 also breaks."], "run_times": ["r²SCAN relaxation in our DFT code (257 atoms): 65 s on 16 vCPUs (AMD EPYC).", "r²SCAN single point with a search for lower states in our DFT code, 4 runs (257 to 261 atoms): 113 to 226 s each on 16 vCPUs (AMD EPYC, Intel Xeon).", "sketches of the reaction's routes from a model of springs: 5 s on 2 vCPUs (AMD EPYC).", "searches for saddles and their ends with a learned potential, and not DFT (261 atoms): 135 s on one shared H100.", "r²SCAN single point in our DFT code, 3 runs (261 atoms): 33 to 91 s each on 16 vCPUs (AMD EPYC, Intel Xeon).", "r²SCAN relaxation of a reaction's end in our DFT code, 6 runs (261 atoms): 112 to 338 s each on 16 vCPUs (AMD EPYC, AMD EPYC 9755, Intel Xeon).", "search of the reaction's routes with the learned potential PET-MAD (261 atoms): 1,091 s on 16 vCPUs (AMD EPYC).", "r²SCAN elastic band in our DFT code, 2 runs (261 atoms): 1,555 to 4,138 s each on 16 vCPUs (AMD EPYC, Intel Xeon).", "HSE06 relaxation in our DFT code (257 atoms): 22 s on one H200.", "HSE06 single point with a search for lower states in our DFT code (257 atoms): 37 s on one H200.", "HSE06 relaxation of a reaction's end in our DFT code, 2 runs (261 atoms): 310 to 447 s each on 16 vCPUs (AMD EPYC, Intel Xeon 6975P-C).", "HSE06 elastic band in our DFT code (261 atoms): 8,996 s on 32 vCPUs (Intel Xeon).", "HSE06 single point with a search for lower states in our DFT code, 3 runs (261 atoms): 35 to 38 s each on one H100.", "HISS single point with a search for lower states in our DFT code, 3 runs (261 atoms): 49 to 50 s each on one H100.", "HISS single point with a search for lower states in our DFT code (257 atoms): 46 s on one H200.", "RPBE single point with a search for lower states in our DFT code, 4 runs (257 to 261 atoms): 74 to 250 s each on 16 vCPUs (AMD EPYC, Intel Xeon 6975P-C, Intel Xeon Platinum 8259CL).", "r²SCAN+rVV10 single point with a search for lower states in our DFT code, 4 runs (257 to 261 atoms): 119 to 169 s each on 16 vCPUs (AMD EPYC, Intel Xeon 6975P-C).", "r²SCAN displacements of hydrogen in our DFT code, 3 runs (261 atoms): 779 to 1,236 s each on 16 vCPUs (Intel Xeon, Intel Xeon Platinum 8259CL)."]}